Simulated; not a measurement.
{"formula": "Y3Al5", "space_group": "Pnma", "property": "electric field gradients and quadrupole couplings", "method": {"name": "r²SCAN", "program": "dft", "known_error": "In our tests on 74 crystals, 83 quadrupole couplings of various elements lay typically 10% from the measured ones, and within 25% four times in five, though small ones can be far off."}, "notes": ["The gradients are for atoms at rest. Vzz is the tensor's principal value of largest size. A coupling is the size of eQVzz/h, for the isotope's tabulated quadrupole moment Q (Stone, IAEA, INDC(NDS)-0833, 2021). A site's number counts its element's sites in the structure's order."], "caution": "Some of these results are doubtful; see the notes after them.", "structure": {"cell": {"a": 11.582, "b": 9.901, "c": 6.16}, "sites": [["Y", "4c", 0.0712, 0.25, 0.1544], ["Y", "8d", 0.1466, 0.5081, 0.6101], ["Al", "4c", 0.0049, 0.25, 0.6388], ["Al", "4c", 0.2579, 0.25, 0.828], ["Al", "4c", 0.2986, 0.25, 0.4002], ["Al", "8d", 0.0906, 0.5554, 0.1211]], "relaxed_in": "r²SCAN", "starting_structure": "a guess, made by putting other elements into a known structure and scaling its cell"}, "values": {"sites": {"Y1": {"Vzz_1e21_V_per_m2": 0.98, "asymmetry": 0.48}, "Y2": {"Vzz_1e21_V_per_m2": 2.44, "asymmetry": 0.62}, "Al1": {"Vzz_1e21_V_per_m2": 2.34, "asymmetry": 0.55, "Vzz_axis": "along a (towards a neighbouring Al)", "isotope": "27Al", "quadrupole_coupling_size_MHz": 8.3, "highest_NQR_line_MHz": 2.36}, "Al2": {"Vzz_1e21_V_per_m2": 1.53, "asymmetry": 0.72, "Vzz_axis": "at 66° to its shortest bond (to Al)", "isotope": "27Al", "quadrupole_coupling_size_MHz": 5.43, "highest_NQR_line_MHz": 1.5}, "Al3": {"Vzz_1e21_V_per_m2": 1.06, "asymmetry": 0.39, "Vzz_axis": "at 29° to its shortest bond (to Al)", "isotope": "27Al", "quadrupole_coupling_size_MHz": 3.76, "highest_NQR_line_MHz": 1.1}, "Al4": {"Vzz_1e21_V_per_m2": 1.06, "asymmetry": 0.77, "Vzz_axis": "at 48° to its shortest bond (to Al)", "isotope": "27Al", "quadrupole_coupling_size_MHz": 3.75, "highest_NQR_line_MHz": 1.03}}}, "ground_state": {"method": "r²SCAN", "program": "dft", "energy_above_hull_meV_per_atom": 48, "magnetic_order": "none"}, "notes_on_the_results": {"notes": ["By Löwdin's projections, Al1's p orbital along the axis of Vzz holds 0.66 electrons, and the two across it 0.83 each on average; Al2's p orbital along the axis of Vzz holds 0.66 electrons, and the two across it 0.76 each on average; Al3's p orbital along the axis of Vzz holds 0.70 electrons, and the two across it 0.79 each on average. These counts move charge from anions to cations, so they compare only between sites with like neighbours, and to about 0.03 electron. In our tests an imbalance of under 0.2 electron followed the gradient poorly.", "At Y1 and Y2, a coarser mesh of k-points may change the gradient by up to a quarter, or by 0.04 × 10²¹ V/m² where it is small."]}, "run_times": {"this_property": ["r²SCAN single point with electric field gradients, 2 runs (32 atoms): 16 s (90 k-points) and 27 s (144 k-points) on 16 vCPUs (Intel Xeon).", "r²SCAN single point (32 atoms, 144 k-points): 32 s on 16 vCPUs (Intel Xeon).", "Together these used 20 vCPU-minutes."]}}